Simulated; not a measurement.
{"formula": "Li2ScInCl6", "space_group": "R-3", "property": "refractive index and optical absorption", "method": {"name": "r²SCAN+rVV10 by independent particles, moved to HSE06's gap, without excitons, local fields, phonons or spin–orbit coupling", "program": "dft", "known_error": "In our tests on 54 crystals with direct gaps over 1.2 eV, it missed the refractive index measured below the gap by 3% on average, while Abbe numbers were about a quarter too high, and absorption near the edge was often only half the measured."}, "notes": ["The onsets share the error of HSE06's gap. In our tests on 31 oxides and halides of Zn, Cd, Ga, In, Ge, Sn or Sb, HSE06's gap was nearly always narrower than the measured one, by 0.55 eV on average.", "Coordinates of k are in the reciprocal axes of the conventional cell.", "The remaining notes are on the crystal's structure and ground state.", "The gap of a halide in r²SCAN+rVV10 is typically 25 to 35% too narrow, by our tests."], "values": {"refractive_index_at_long_wavelengths": 1.81, "electronic_permittivity": 3.26, "refractive_index_at_589_nm": 1.86, "refractive_index_at_589_nm_by_polarisation": {"across c": 1.84, "along c": 1.89}, "birefringence_at_long_wavelengths": 0.047, "birefringence_at_589_nm": 0.056, "abbe_number": 22, "onset_of_direct_absorption_at_1_per_μm_eV": 4.23, "onset_above_band_gap_eV": 0.3, "onset_of_direct_absorption_at_10_per_μm_eV": 4.3, "direct_absorption_at_589_nm_per_μm": 0, "efficiency_of_an_ideal_solar_cell_0.5_μm_thick_by_direct_absorption_percent": 0.0}, "structure": {"cell": {"a": 6.329, "c": 22.279}, "sites": [["Li", "6c", 0, 0, 0.3295], ["Sc", "3a", 0, 0, 0], ["In", "3b", 0, 0, 0.5], ["Cl", "18f", -0.0017, 0.3243, 0.0628]], "relaxed_in": "r²SCAN+rVV10", "starting_structure": "a calculated one from the Alexandria database"}, "ground_state": {"method": "r²SCAN+rVV10", "program": "dft", "energy_above_hull_meV_per_atom": 24, "magnetic_order": "none"}, "notes_on_the_results": {"notes": ["Every transition is moved up by 0.93 eV, which makes the least direct gap 4.22 eV, as in HSE06. The band gap in HSE06 is 3.93 eV, and without phonons nothing is absorbed between the two.", "The transition across r²SCAN+rVV10's least direct gap, at the zone-boundary point k = (0, 0, 1.5), is weak: its Kane energy 2|p|²/m is 0.34 eV, as a mean over polarisations (0.00 across c and 1.0 along c). The first transition at that point whose mean Kane energy is 1 eV or more lies 1.01 eV higher. But absorption is strong just above that gap, so the transition across the least direct gap doesn't describe the edge.", "The polarisations' onsets lie close together: their spread, from where one reaches 1 per μm to where all do, is 0.02 eV.", "Up to 11 eV, the mean ε₂, smoothed by 0.1 eV, has peaks of 2.9 at 4.5 eV, 4.4 at 6.1 eV, 3.7 at 7.2 eV and 2.8 at 8.1 eV."]}, "run_times": {"this_property": ["HSE06 single point with band energies (10 atoms, 25 k-points, bands at 3 k-points): 10 s on 16 vCPUs (Intel Xeon).", "r²SCAN+rVV10 single point with independent-particle optics (10 atoms, 81 k-points, 88 bands, k·p interpolation between the k-points): 17 s on 4 vCPUs (AMD EPYC).", "r²SCAN+rVV10 single point with independent-particle optics (10 atoms, 81 k-points, 1 k-point for the optics, 26 empty bands): 15 s on 4 vCPUs (AMD EPYC).", "Together these used 4.8 vCPU-minutes."]}}